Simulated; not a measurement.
{"formula": "NaBH4", "space_group": "P4_2/nmc", "property": "lattice thermal conductivity", "of": {"temperature_K": 300}, "method": {"name": "the phonons' Boltzmann equation with three-phonon, four-phonon and isotope scattering, and wave-like tunnelling between branches, on forces from r²SCAN", "program": "The DFT code, phono3py 4.13 and FourPhonon 1.3, with our own scripts for the force constants", "known_error": "In our tests near 300 K, some in PBEsol, crystals that were too anharmonic for this method or had imaginary modes came out at 0.3 to 4 times the measured value."}, "notes": ["The crystal is taken as perfectly ordered, and any mixing of its elements on one kind of site, as in a solid solution, would usually lower the conductivity, and greatly if their masses differ widely.", "Wavevectors q are in the reciprocal axes of the conventional cell.", "The remaining notes are on the crystal's structure and ground state.", "The gap in r²SCAN is typically 20 to 30% too narrow, by our tests."], "caution": "Some of these results are doubtful; see the notes after them.", "values": {"conductivity_W_per_m_K": null}, "structure": {"origin_choice": 2, "cell": {"a": 4.294, "c": 5.803}, "sites": [["Na", "2a", 0.75, 0.25, 0.75], ["B", "2b", 0.75, 0.25, 0.25], ["H", "8g", 0.25, 0.5175, 0.6295]], "relaxed_in": "r²SCAN", "starting_structure": "a calculated one from the Materials Project"}, "ground_state": {"method": "r²SCAN", "program": "dft", "energy_above_hull_meV_per_atom": 0, "magnetic_order": "none"}, "notes_on_the_results": {"notes": ["The conductivity isn't settled, since at 300 K the calculated widths of its phonons are on average 39.5% of their frequencies, counting none as over 100%, and we trust this perturbation theory only up to 8%. Without four-phonon scattering, whose calculated rates are unsure once they are so high, the mean width would be 12.4%. The fitted force constants give no imaginary phonon.", "The solution itself came to 1.59 W/(m K), as a mean over directions. That and the figures below may be far off, and count as no values. In our tests, crystals that were too anharmonic mostly came out at 0.4 to 0.9 times their measured conductivities, but CuI at 4 times. The force constants were fitted to the forces in 76 randomly displaced supercells, with Born charges found by perturbation theory with r²SCAN.", "By direction, the solution came to 1.54 W/(m K) in the plane of a and b, and 1.71 along c.", "The heat capacity is 2.21 MJ/(m³ K). In displacements as large as classical thermal motion's, the cubic forces are 19% of the harmonic ones. The strongest bonds set that figure, which says little of a loosely held atom. Over all the modes, most of which carry little heat, the phonons' widths are on average 39.5% of their frequencies, and would be 12.4% without four-phonon scattering. Four-phonon collisions make 38% of the scattering of those that carry the heat.", "Half of the heat is carried by phonons below 65 cm⁻¹, and nine tenths below 190, in a spectrum that reaches 2462 and whose widest gap runs from 1302 to 2376. Half is carried by free paths of over 2.7 nm, in modes that hold 1.2% of the heat capacity. Half is carried by phonons that are faster than 3.0 km/s, and half by those that live longer than 0.88 ps. These medians follow whichever modes still carry the heat, so more scattering can raise them.", "By frequency, in steps of 25 cm⁻¹ from zero, the shares of the heat are 12, 21, 23, 10, 11, 6, 5, 3, 3 and 1%, with 4% above 250. By branch, counted from the lowest at each wavevector, the first 6 carry 16, 30, 23, 4, 9 and 4%, and the other 30 together 15%.", "These are the 8 modes with the largest shares of the heat on this mesh of 847 wavevectors, each with its number of equivalent wavevectors, its frequency, speed and lifetime, and their joint share: branch 2 at q = (1/11, 0, 0), ×4, 21 cm⁻¹, 3.0 km/s, 17 ps, 6.8%; branch 3 at q = (1/11, 0, 0), ×4, 42 cm⁻¹, 5.7 km/s, 4.2 ps, 6.1%; branch 3 at q = (1/11, 0, 1/7), ×8, 63 cm⁻¹, 5.6 km/s, 2.1 ps, 5.7%; branch 2 at q = (1/11, 1/11, 0), ×4, 38 cm⁻¹, 3.5 km/s, 6.1 ps, 2.9%; branch 2 at q = (1/11, 1/11, 1/7), ×8, 44 cm⁻¹, 3.2 km/s, 3.3 ps, 2.5%; branch 3 at q = (0, 0, 1/7), ×2, 53 cm⁻¹, 6.3 km/s, 2.2 ps, 2.4%; branch 3 at q = (1/11, 1/11, 1/7), ×8, 69 cm⁻¹, 5.0 km/s, 1.1 ps, 2.1%; branch 2 at q = (1/11, 0, 1/7), ×8, 39 cm⁻¹, 3.5 km/s, 2.1 ps, 2.1%. The modes nearest Γ also stand for the longer waves that the mesh misses, so their shares, and those of the lowest frequencies, depend on the mesh. The four-phonon rates are sampled at random, so the lifetime and share of a mode that is scattered mostly that way can be far off.", "It would be 37% higher without four-phonon scattering, the same with one isotope of each element, and the same by relaxation times. Tunnelling between modes gives 56% of it, or 0.89 W/(m K), which is left out of the shares of the heat above. Our own correction for the longest sound waves, which phono3py's mesh samples poorly, gives 7% of the conductivity. In grains of 100 nm, whose walls scatter every phonon, it is 1.53 W/(m K), or 96% as much. That includes 0.89 W/(m K) of tunnelling, which was calculated again with the walls' scattering added to the modes' widths. Of the heat in those grains, tunnelling aside, half is carried below 73 cm⁻¹ and nine tenths below 196, and the lowest three branches carry 66%. With tunnelling, the conductivity within such a grain is 1.46 W/(m K) along a, 1.46 along b and 1.65 along c. Tunnelling isn't calculated again for the mean values without four-phonon scattering and with one isotope of each element, but is held at 0.89 W/(m K).", "By the fitted force constants, the lowest optical mode at Γ is 105 cm⁻¹, moving the atoms mostly perpendicular to c, with 98% of its kinetic energy on Na; and the lowest mode of the waves that double the cell, at Z, is 69 cm⁻¹, moving the atoms mostly perpendicular to c, with 60% of its kinetic energy on Na, 30% on B and 10% on H. A mode can be low because its atoms are heavy, so these shares needn't show which atom is held most loosely.", "At 300 K its phonons are strongly damped. Heat then also shifts their frequencies, which is left out, and can change the value by a third or more. The widths and the four-phonon share may be too high, and the conductivity too low, since the crystal has stiff bonds, with phonons up to 2462 cm⁻¹, and where such bonds swing, as in a molecular ion, this method can overstate four-phonon scattering. Hydrogen's zero-point motion is large, and its effect on the force constants is left out. In our test, r²SCAN gave LiH 1.5 times its measured conductivity, and NaH 3 times a pressed pellet's.", "A separate calculation of its harmonic spectrum, by frozen waves, found no imaginary mode at its own wavevectors.", "The remaining notes are on the crystal's structure and ground state.", "The crystal's relaxation began in space group P-42_1c with 12 atoms in the primitive cell, and ended within 0.03 Å of the higher symmetry of space group P4_2/nmc."]}, "run_times": {"this_property": ["Drawing of randomly displaced supercells: 1 s on 4 vCPUs (Intel Xeon).", "r²SCAN single point, 52 runs: from 3 s (60 atoms, 12 k-points) to 12 s (60 atoms, 16 k-points) on 16 vCPUs, summing to 5.4 min.", "r²SCAN single point, 28 runs: from 8 s (36 atoms, 18 k-points) to 12 s (48 atoms, 12 k-points) on 4 vCPUs (AMD EPYC), summing to 4.5 min.", "r²SCAN DFPT permittivity and Born charges with their ground state (12 atoms, 96 k-points, further k-points of its own for the field's response): 11 s on 4 vCPUs (Intel Xeon).", "phono3py and FourPhonon, phonon Boltzmann transport with three-phonon scattering and randomly sampled four-phonon processes, after a fit of force constants to given forces (12 atoms, 847 three-phonon q-points): 3.1 min on 16 vCPUs (AMD EPYC).", "Together these used 2.6 vCPU-hours."]}}